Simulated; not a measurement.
{"subject": "Diffusion of one Co adatom on Cu(100) with Ni in a quarter of its top layer", "series": ["Adatoms on Cu(100) with Ni in a quarter of its top layer, in which the adatom changes", "Co adatoms on Cu(100), with a solute in a quarter of its top layer, in which the solute changes"], "substrate": "The cell has Cu₇₆Ni₄ and one adatom, in 10.07 × 10.07 Å at 90°, and is 22.6 Å high. It was cut from the fcc crystal (a = 3.561 Å in r²SCAN+rVV10), with close-packed rows along x, and its lowest 32 atoms are held. The added element's arrangement is a chosen model, p(2×2), and wasn't compared with others, such as mixed, clustered or misfitted ones. The clean slab was relaxed in each semilocal method, also from one random shake, which found nothing lower by over 0.02 eV. No other reconstruction was tried, whatever the real face does.", "method": {"r²SCAN+rVV10": "Plane-wave PAW in the DFT code, with a cutoff of 510 eV (the middle of a smooth one), 3 × 3 k-points centred on Γ, Gaussian smearing of 0.15 eV extrapolated to zero, and a dipole correction. Spin is collinear, with a free moment. Each site and saddle is converged to 0.03 eV/Å on DFT's own forces, and each saddle's DFT curvature along its path is negative or nearly zero, unless a doubt says otherwise. Forces had an SCF tolerance of 1e-6 eV an atom, which is looser than the default. Each energy had the default, and the program's search for lower electronic states.", "PBEsol": "Converged in the same way at its own lattice constant (+0.1%), with a cutoff of 420 eV. Its points began at r²SCAN+rVV10's, and it had no search of its own for other sites or paths.", "RPBE": "Converged in the same way at its own lattice constant (+3.2%), with a cutoff of 420 eV. Its points began at r²SCAN+rVV10's, and it had no search of its own for other sites or paths.", "search": "The learned potential PET-OMat-S v1.0.0, corrected to this case's 24 r²SCAN+rVV10 points, proposed the structures. From 9 unlike places it found 1 site and traced 2 paths between sites, and 5 exchanges with one surface atom, of which DFT followed the lowest if it came within about 0.6 eV of the hops. Every energy here is DFT's, but which sites a saddle joins, and the stability of each point in other directions, rest on that corrected potential.", "left_out": "The energies have no zero-point or thermal part, and no spin–orbit coupling. The cell is neutral, and the surface has no defects but those named."}, "known_errors": ["No measurement on a strained, capped, alloyed or partly covered metal was compared. Against 87 measured barriers on flat faces, mostly of metals, r²SCAN+rVV10's median error is 26% (0.08 eV), more often too high than too low, which misses our mark of 20%. Between cases that share an adatom or a substrate and differ by over 0.1 eV, it has the right order in 169 of 186 pairs, with a mean error of 47% of the mean difference. The measurements have errors too, and those of different laboratories sometimes differ severalfold. On the 67 that all three have, the median errors are 25% in r²SCAN+rVV10, 26% in PBEsol and 19% in RPBE.", "Against 26 measured adsorption energies of metal atoms, nearly all on metals, r²SCAN+rVV10's median error is 26% (0.53 eV; always guessing the measured median gives 15%), and it binds too strongly in 21. That misses our mark of 10%.", "A harder search from other starts, begun on another potential, was made for 24 random cases of this sort. It changed none of 31 barriers by over 0.03 eV, and 2 more had a value in only one of the searches. Rearranged structures are only met by chance, and it met one over 0.1 eV below the usual search's lowest in 1 of those cases. In one its lowest site was 1.6 eV (20%) higher.", "In 15 random cases on flat metals, two more layers with a finer k-mesh and more vacuum changed barriers by a mean of 0.01 eV (2% of their mean size) and at most 0.03 eV, and adsorption energies by a mean of 0.04 eV (1% or less of their mean size) and at most 0.14 eV. In 1 case the larger cell gave no barrier. In one more the two cells' lowest sites were unlike structures, 2.8 eV apart.", "In 11 random cases on flat metals, a wider cell changed barriers by a mean of 0.01 eV (3% of their mean size) and at most 0.07 eV, and adsorption energies by a mean of 0.04 eV (1% of their mean size) and at most 0.11 eV. In one more the two cells' lowest sites were unlike structures, 1.1 eV apart."], "meanings": "An adsorption energy is from the clean slab and the free atom, and is negative where the atom binds. A barrier for hopping is the highest saddle on the lowest route that was found from the adatom's lowest site to a copy of it, less that site's energy. A structure counts as rearranged, and not as a site, if an atom of the slab has left its place, or if the adatom lies over 2 Å below where it would touch the slab from above (by covalent radii). In an exchange the adatom takes a surface atom's place, and that atom becomes the adatom. Its barrier also counts from the lowest site.", "energies_eV": {"barrier for hopping, in the easiest direction": {"r²SCAN+rVV10": 0.828, "PBEsol": 1.032, "RPBE": 0.8}, "barrier for exchange with a surface atom": {"r²SCAN+rVV10": 0.937, "PBEsol": 0.868, "RPBE": 0.744}, "adsorption energy": {"r²SCAN+rVV10": -3.648, "PBEsol": -3.998, "RPBE": -2.869}}, "agreement_between_methods": ["The barrier for hopping spans 0.232 eV among these 3 methods, or 26% of their mean size.", "The adsorption energy spans 1.129 eV among these 3 methods, or 32% of their mean size.", "Of the easiest hop and exchange, the easiest hop is lower in r²SCAN+rVV10, while exchange is lower in PBEsol and RPBE.", "They agree on the sign of each energy that more than one of them gives."], "rates_per_second": {"about": "At 25, 100, 250 and 400 °C, for crossing one copy of that saddle from the site that its barrier counts from, by transition-state theory with no tunnelling or recrossing. Every method takes r²SCAN+rVV10's prefactors, which treat the adatom alone, on a held slab, as a quantum harmonic oscillator. The prefactors haven't been checked against measurements, and an error of 0.1 eV in a barrier changes a rate 49-fold at 25 °C and 5.6-fold at 400 °C.", "hopping, in the easiest direction": {"prefactor": "4.0e12, 4.0e12, 4.0e12, 4.0e12 (from vibrations of 4.1, 4.2 and 5.4 THz at the site, and 4.0 and 5.9 THz across the saddle)", "r²SCAN+rVV10": "4.1e-2, 2.6e1, 4.2e4, 2.5e6", "PBEsol": "1.5e-5, 4.6e-2, 4.6e2, 7.5e4", "RPBE": "1.2e-1, 6.3e1, 7.9e4, 4.1e6", "fastest_over_slowest": "8.3e3, 1.4e3, 1.7e2, 55"}, "exchange with a surface atom": {"prefactor": "4.0e12, 4.0e12, 4.0e12, 4.0e12 (assumed to be that for hopping in the easiest direction, so these rates may be tenfold off or more)", "r²SCAN+rVV10": "5.9e-4, 8.9e-1, 3.8e3, 3.9e5", "PBEsol": "8.6e-3, 7.6e0, 1.7e4, 1.3e6", "RPBE": "1.1e0, 3.6e2, 2.7e5, 1.1e7", "fastest_over_slowest": "1.8e3, 4.0e2, 72, 28"}}, "routes_in_r²SCAN+rVV10": {"barrier for hopping, in the easiest direction": "Routes of this height span the whole plane. On the corrected potential one of them has 2 moves, of 2.6 and 2.4 Å, and advances by (-5.0, 0.0) Å.", "barrier for exchange with a surface atom": "On the corrected potential the Cu atom that is pushed out ends 3.8 Å from where the adatom was."}, "sites_and_saddles_in_r²SCAN+rVV10": {"lowest site": {"place": "a fourfold hollow", "nearest_neighbours_A": "1 Ni at 2.29, 2 Cu at 2.39, 1 Cu at 2.44", "height_over_the_clean_slab's_outermost_atom_A": 1.53, "most_displaced_atom_of_the_slab": "Cu, by 0.07 Å", "adatom's_Bader_charge_e": 0.17, "adatom's_Hirshfeld_moment_muB": 2.17, "cell's_moment_muB": 2.5, "change_in_the_work_function_eV": -0.27, "atoms_around_the_adatom_A": "Co 0.00 0.00 0.00; Ni 1.16 1.17 -1.59; Cu 1.20 -1.42 -1.51; Cu -1.42 1.20 -1.51; Cu -1.38 -1.38 -1.47; Cu -0.11 -0.11 -3.25; Cu 2.41 -0.11 -3.27; Cu -0.11 2.42 -3.27; Cu 3.66 1.15 -1.53; Cu 1.15 3.66 -1.53; Cu -0.11 -2.62 -3.26; Cu -2.63 -0.10 -3.26"}, "saddle of the hop": {"energy_over_the_lowest_site_eV": 0.828, "place": "a bridge", "nearest_neighbours_A": "1 Cu at 2.29, 1 Cu at 2.30", "height_over_the_clean_slab's_outermost_atom_A": 1.78, "most_displaced_atom_of_the_slab": "Cu, by 0.12 Å", "adatom's_Bader_charge_e": 0.19, "adatom's_Hirshfeld_moment_muB": 2.16, "cell's_moment_muB": 2.2, "change_in_the_work_function_eV": -0.39, "adatom's_rough_share_of_the_motion_along_the_path": 0.93, "atoms_around_the_adatom_A": "Co 0.00 0.00 0.00; Cu 1.30 0.00 -1.88; Cu -1.36 0.00 -1.86; Cu -1.29 2.48 -1.73; Cu -1.29 -2.48 -1.73; Ni 1.21 -2.47 -1.81; Ni 1.21 2.47 -1.81; Cu -0.04 -1.27 -3.55; Cu -0.04 1.27 -3.55; Cu 3.76 0.00 -1.79"}, "saddle of the exchange": {"energy_over_the_lowest_site_eV": 0.937, "nearest_neighbours_A": "2 Cu at 2.30, 1 Cu at 2.34, 1 Ni at 2.52, 1 Cu at 2.64", "height_over_the_clean_slab's_outermost_atom_A": 0.94, "most_displaced_atom_of_the_slab": "Cu, by 1.52 Å, with its neighbours 2 Cu at 2.27, 1 Co at 2.34, 1 Ni at 2.47, 1 Cu at 2.60 Å", "adatom's_Bader_charge_e": 0.18, "adatom's_Hirshfeld_moment_muB": 2.07, "cell's_moment_muB": 2.27, "change_in_the_work_function_eV": 0.01, "adatom's_rough_share_of_the_motion_along_the_path": 0.46, "atoms_around_the_adatom_A": "Co 0.00 0.00 0.00; Cu -0.94 1.86 -0.96; Cu 1.86 -0.94 -0.96; Cu -1.66 -1.66 -0.01; Ni 1.64 1.64 -0.96; Cu 0.39 0.39 -2.58; Cu -2.09 0.48 -2.64; Cu 0.48 -2.09 -2.64; Cu -0.66 -3.47 -0.94; Cu -3.47 -0.66 -0.94; Cu -2.01 -2.01 -2.57; Ni 1.79 -3.39 -1.03; Ni -3.39 1.79 -1.03; Cu 0.44 2.94 -2.68; Cu 2.94 0.44 -2.68"}, "end of the exchange": {"nearest_neighbours_A": "1 Cu at 2.43, 3 Cu at 2.51, 2 Cu at 2.53, 1 Cu at 2.55, 2 Cu at 2.57", "height_over_the_clean_slab's_outermost_atom_A": 0.08, "most_displaced_atom_of_the_slab": "Cu, by 2.45 Å, with its neighbours 1 Ni at 2.33, 2 Cu at 2.38, 1 Co at 2.43 Å", "place": "in the place of the atom that it pushed out", "adatom's_Bader_charge_e": 0.22, "adatom's_Hirshfeld_moment_muB": 1.93, "cell's_moment_muB": 1.99, "change_in_the_work_function_eV": -0.18, "atoms_around_the_adatom_A": "Co 0.00 0.00 0.00; Cu -1.37 -1.37 1.47; Cu 2.51 -0.02 -0.08; Cu -0.02 2.51 -0.08; Cu 1.23 1.23 -1.81; Cu 1.24 -1.28 -1.81; Cu -1.28 1.24 -1.81; Cu -1.28 -1.28 -1.80; Cu -2.57 0.01 -0.05; Cu 0.01 -2.57 -0.05; Ni 2.49 2.49 -0.16; Ni 2.51 -2.53 -0.15; Ni -2.54 2.51 -0.15; Cu -0.02 -0.02 -3.59; Ni -2.56 -2.56 -0.16"}}, "clean_surface": {"work_function_eV": {"r²SCAN+rVV10": 4.73, "PBEsol": 4.77, "RPBE": 4.43}, "top_layer's_d_band_centre_from_the_Fermi_level_eV": {"r²SCAN+rVV10": {"Cu": -2.42, "Ni": -1.01}}}, "free_atom": {"moment_muB": {"r²SCAN+rVV10": 3.0, "PBEsol": 3.0, "RPBE": 3.0}}, "run_times": ["r²SCAN+rVV10 relaxation of a bulk metal in the DFT code (1 atoms): 8 s on 8 vCPUs (AMD EPYC).", "r²SCAN+rVV10 relaxation of a clean slab (80 atoms): 685 s on 16 vCPUs (AMD EPYC).", "search for sites and paths on the learned potential PET-OMat-S v1.0.0 (81 atoms): 140 s on 8 vCPUs (Intel Xeon).", "r²SCAN+rVV10 single points that steer the search in the DFT code, 7 runs (81 atoms): 369 to 1,101 s each on 16 vCPUs (AMD EPYC, Intel Xeon).", "search for sites and paths on the learned potential PET-OMat-S v1.0.0, corrected to the DFT points so far, 2 runs (81 atoms): 255 to 263 s each on 8 vCPUs (AMD EPYC).", "r²SCAN+rVV10 points that settle a minimum, and its search for lower states, in the DFT code, 2 runs (81 atoms): 1,221 to 1,596 s each on 16 vCPUs (Intel Xeon).", "r²SCAN+rVV10 points that settle a saddle, and its search for lower states, in the DFT code, 2 runs (81 atoms): 1,191 to 1,272 s each on 16 vCPUs (AMD EPYC).", "r²SCAN+rVV10 single point of a clean slab, with the search for lower states, in the DFT code (80 atoms): 947 s on 16 vCPUs (AMD EPYC).", "r²SCAN+rVV10 states of a free atom in the DFT code (1 atoms): 152 s on 8 vCPUs (AMD EPYC).", "r²SCAN+rVV10 single points for the adatom's vibrations in the DFT code, 2 runs (81 atoms): 919 to 1,154 s each on 16 vCPUs (AMD EPYC).", "PBEsol relaxation of a bulk metal in the DFT code (1 atoms): 7 s on 8 vCPUs (AMD EPYC).", "PBEsol relaxation of a clean slab, 2 runs (80 atoms): 30 to 460 s each on 16 vCPUs (AMD EPYC).", "PBEsol single point of a clean slab, with the search for lower states, in the DFT code (80 atoms): 374 s on 16 vCPUs (AMD EPYC).", "PBEsol states of a free atom in the DFT code (1 atoms): 26 s on 8 vCPUs (AMD EPYC).", "PBEsol points that settle a minimum, and its search for lower states, in the DFT code (81 atoms): 815 s on 16 vCPUs (AMD EPYC).", "PBEsol points that settle a saddle, and its search for lower states, in the DFT code, 2 runs (81 atoms): 413 to 628 s each on 16 vCPUs (AMD EPYC).", "RPBE relaxation of a bulk metal in the DFT code (1 atoms): 6 s on 8 vCPUs (AMD EPYC).", "RPBE relaxation of a clean slab, 2 runs (80 atoms): 40 to 289 s each on 16 vCPUs (AMD EPYC).", "RPBE single point of a clean slab, with the search for lower states, in the DFT code (80 atoms): 392 s on 16 vCPUs (AMD EPYC).", "RPBE states of a free atom in the DFT code (1 atoms): 30 s on 8 vCPUs (AMD EPYC).", "RPBE points that settle a minimum, and its search for lower states, in the DFT code (81 atoms): 1,178 s on 16 vCPUs (Intel Xeon).", "RPBE points that settle a saddle, and its search for lower states, in the DFT code, 2 runs (81 atoms): 757 to 1,227 s each on 16 vCPUs (AMD EPYC, Intel Xeon)."]}